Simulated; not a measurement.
{"reaction": "Ti(NMe2)3(OEt) → Ti(NMe2)3 + OEt", "what": "Loss of OEt from tris(dimethylamido)(ethoxo)titanium as a radical, in the gas", "ligands": {"NMe2": "dimethylamido", "OEt": "ethoxo"}, "about": "Each species is calculated as one uncharged molecule in vacuum, in its lowest form found, whatever its form in a real solid, liquid or vapour. Molecules are chosen to fill series, and some have never been made.", "series": ["Loss of OEt from M(NMe2)3(OEt) as a radical, in the gas", "Loss of X from Ti(NMe2)3X as a radical, in the gas", "Loss of OEt from Ti(OEt)Z3 as a radical, in the gas"], "method": {"program": "The DFT code, in Gaussian basis sets, with all electrons and scalar relativity (X2C).", "structures": "Shapes, conformers and spins were searched with the learned potential OrbMol-v2. The lowest few of each spin were then relaxed in PBE0-D3(BJ), which also gave the harmonic vibrations. That used x2c-TZVPPall on C and H, and the energies' basis on other atoms.", "energies": "Single points on those structures, each with a search for lower electronic states, in x2c-TZVPPall (quadruple zeta from K on) with added diffuse functions, and with no counterpoise correction. Open shells are unrestricted, and so is a singlet where that lowers it. Each species has the spin that is lowest in ωB97M-V, which is the main method. ωB97M(2) is a double hybrid. Its second-order term can fail badly for a partly filled d shell, above all in the first row.", "CCSD(T)": "On restricted Hartree–Fock orbitals, in x2c-TZVPPall, plus MP2's change on going to x2c-QZVPPall with added diffuse functions. Hf to Hg instead have cc-pwCVTZ-PP and cc-pwCVQZ-PP, with core potentials. The valence is correlated, with any shells just under it, and the rest is frozen. It isn't extrapolated to a complete basis.", "thermal_terms": "An ideal gas at 1 bar, of rigid rotors with PBE0-D3(BJ)'s unscaled harmonic vibrations. The entropy of modes under about 100 cm⁻¹ is damped by Grimme's formula. Only one conformer counts, so entropies and free energies of floppy molecules are rough. All the methods share these terms, and the spin–orbit shift.", "charges_and_bond_orders": "Intrinsic charges and spin populations come from the DFT code's own form of intrinsic atomic orbitals, and bond orders are Wiberg–Mayer indices in similar orbitals.", "spin_orbit_coupling": "Only degenerate radicals' first-order lowering is counted, from their PBE0 orbitals, or for a free atom from the DFT code's built-in PBE atom."}, "check_against_measurements": "This reaction counts as unchecked, as the check had too few cases like it. On 30 measured transition metals' bond enthalpies (nearly all to F, Cl or methyl, and none of them to Zr or Hf), ωB97M-V is off by a mean of 18 kJ/mol (4.8%), and passes the marks that were set beforehand.", "check_of_the_search": "Of 139 random reactions that were searched again, with 2.5 times the effort and other random starts, 0 of 263 species and 2 of 32 saddles came out over 4 kJ/mol lower. The largest fall in a barrier was 41 kJ/mol (13%). The reaction enthalpies moved by a mean of 0.1 kJ/mol (0.04%). That leaves out 1 whose repeat hadn't ended.", "doubts": ["Some of these results are doubtful; see the notes after them."], "products_less_reactants": {"enthalpy_at_298_K_kJ_per_mol": {"ωB97M-V": 421.6, "PBE0-D3(BJ)": 417.3, "r²SCAN-D4": 433.4, "ωB97M(2)": 448.8, "CCSD(T)": 459.7}, "agreement": "The 5 values agree on its sign. They span 42 kJ/mol, or 10% of ωB97M-V's.", "its_parts_kJ_per_mol": {"ωB97M-V electronic energy": 436.3, "spin–orbit shift": 0.0, "PBE0-D3(BJ) zero-point energy": -16.3, "heating to 298 K": 1.6}, "PBE0-D3(BJ)_entropy_at_298_K_J_per_mol_K": 181, "ωB97M-V_Gibbs_energy_at_1_bar_kJ_per_mol": {"298 K": 368, "500 K": 328, "700 K": 289}, "D3(BJ)_dispersion's_part_of_PBE0's_value_kJ_per_mol": 19.4}, "the_broken_bond_in_PBE0-D3(BJ)": {"ligand": "OEt", "distances_Å": {"Ti–O": 1.81}, "bond_order": 0.9, "relaxed_force_constant_N_per_m": 307, "ligand's_intrinsic_charge_e": -0.42, "ligand's_Bader_charge_e": -0.63, "electronic_energy_to_part_the_unrelaxed_fragments_kJ_per_mol": 471, "their_relaxation_afterwards_kJ_per_mol": {"the rest": -34, "the ligand": -5}}, "ceilings_on_the_rate": {"method": "A rough ceiling, as no path was searched: the equilibrium constant, times the rate at which the two products would rejoin if every collision of hard spheres 5 Å across did so, and at most kT/h. A barrier to rejoining, a change of spin or the need to line up makes the real rate lower, perhaps by powers of ten. It's the forward rate alone, in the high-pressure limit, so a small molecule at a reactor's pressure can be far slower, and a surface far faster. The rates aren't checked against measurements, and an error of 10 kJ/mol changes one 8-fold at 300 °C. The methods share their entropies, whose error can be tenfold too, and isn't in the spread.", "200 °C": {"log10_of_the_rate_per_s": {"ωB97M-V": -27.0, "PBE0-D3(BJ)": -26.5, "r²SCAN-D4": -28.3, "ωB97M(2)": -30.0, "CCSD(T)": -31.2}, "spread_across_methods_in_powers_of_ten": 4.7, "in_ωB97M-V": {"set_by": "the products' parting", "ΔH_kJ_per_mol": 421, "log10_of_the_prefactor_of_exp(−ΔH/RT)_per_s": 19.4}}, "300 °C": {"log10_of_the_rate_per_s": {"ωB97M-V": -18.8, "PBE0-D3(BJ)": -18.4, "r²SCAN-D4": -19.9, "ωB97M(2)": -21.3, "CCSD(T)": -22.3}, "spread_across_methods_in_powers_of_ten": 3.9, "in_ωB97M-V": {"set_by": "the products' parting", "ΔH_kJ_per_mol": 420, "log10_of_the_prefactor_of_exp(−ΔH/RT)_per_s": 19.4}}, "400 °C": {"log10_of_the_rate_per_s": {"ωB97M-V": -13.1, "PBE0-D3(BJ)": -12.8, "r²SCAN-D4": -14.0, "ωB97M(2)": -15.2, "CCSD(T)": -16.0}, "spread_across_methods_in_powers_of_ten": 3.3, "in_ωB97M-V": {"set_by": "the products' parting", "ΔH_kJ_per_mol": 419, "log10_of_the_prefactor_of_exp(−ΔH/RT)_per_s": 19.4}}}, "species": [{"species": "Ti(NMe2)3(OEt)", "name": "tris(dimethylamido)(ethoxo)titanium", "formula": "C8H23N3OTi", "spin": "singlet", "starts_relaxed": {"by the learned potential": 40, "by DFT, until clearly higher": 2}, "in_PBE0-D3(BJ)": {"bonds_to_the_centre": [{"ligand": "NMe2", "count": 3, "distances_Å": {"Ti–N": 1.891}, "bond_order": 1.0, "relaxed_force_constant_N_per_m": 318, "ligand's_intrinsic_charge_e": -0.3}, {"ligand": "OEt", "count": 1, "distances_Å": {"Ti–O": 1.81}, "bond_order": 0.9, "relaxed_force_constant_N_per_m": 307, "ligand's_intrinsic_charge_e": -0.42}], "angles_degrees": {"N–Ti–N": [105, 108], "N–Ti–O": [111, 112]}, "centre's_charge_e": {"intrinsic": 1.35, "Bader": 2.16}, "dipole_moment_D": 0.49, "highest_filled_level_eV": -5.88, "orbital_gap_eV": 5.5, "zero_point_energy_kJ_per_mol": 826.3, "entropy_at_298_K_J_per_mol_K": 615, "strongest_harmonic_infrared_bands_[cm⁻¹,km/mol]": [[602, 199], [994, 415], [1203, 386], [2968, 696], [2998, 252]], "atoms_Å": "Ti 0.000 0.000 0.000; C 0.971 2.021 1.759; N 0.911 1.614 0.378; C 1.508 2.569 -0.514; H 0.504 1.273 2.408; H 0.452 2.975 1.928; H 2.009 2.145 2.099; H 2.574 2.715 -0.289; H 1.423 2.229 -1.546; H 1.024 3.554 -0.436; C -1.448 0.493 -2.450; N -0.268 -0.100 -1.874; C 0.553 -0.770 -2.847; H -2.065 0.960 -1.679; H -1.191 1.267 -3.188; H -2.069 -0.256 -2.964; H 1.420 -1.224 -2.367; H 0.917 -0.072 -3.615; H -0.004 -1.561 -3.370; C 0.690 -2.731 0.416; N 1.197 -1.384 0.498; C 2.544 -1.325 0.996; H -0.336 -2.740 0.037; H 0.684 -3.227 1.397; H 1.295 -3.349 -0.263; H 2.625 -1.764 2.001; H 2.886 -0.291 1.045; H 3.237 -1.882 0.348; C -1.796 -1.384 2.931; C -2.304 -0.246 2.069; O -1.567 -0.108 0.899; H -1.864 -2.332 2.394; H -0.750 -1.223 3.202; H -2.383 -1.464 3.849; H -3.355 -0.418 1.807; H -2.269 0.694 2.637"}}, {"species": "Ti(NMe2)3", "name": "tris(dimethylamido)titanium", "formula": "C6H18N3Ti", "spin": "doublet", "⟨S²⟩_in_ωB97M-V": 0.754, "starts_relaxed": {"by the learned potential": 32, "by DFT, until clearly higher": 1}, "in_PBE0-D3(BJ)": {"bonds_to_the_centre": [{"ligand": "NMe2", "count": 3, "distances_Å": {"Ti–N": 1.912}, "bond_order": 0.94, "relaxed_force_constant_N_per_m": 294, "ligand's_intrinsic_charge_e": -0.37}], "angles_degrees": {"N–Ti–N": [120]}, "centre's_charge_e": {"intrinsic": 1.12, "Bader": 1.73}, "centre's_intrinsic_spin_population": 1.11, "dipole_moment_D": 0.0, "highest_filled_level_eV": -4.65, "orbital_gap_eV": 4.0, "zero_point_energy_kJ_per_mol": 640.9, "entropy_at_298_K_J_per_mol_K": 517, "strongest_harmonic_infrared_bands_[cm⁻¹,km/mol]": [[599, 210], [991, 456], [1292, 172], [2966, 762], [3002, 274]], "atoms_Å": "Ti 0.000 0.000 0.000; C 2.470 1.646 0.042; N 1.031 1.610 0.056; C 0.455 2.928 0.118; H 2.889 0.636 0.031; H 2.859 2.181 -0.837; H 2.869 2.151 0.934; H 0.750 3.463 1.033; H -0.637 2.882 0.096; H 0.770 3.545 -0.736; C -2.789 -0.985 0.243; N -1.807 -0.005 0.630; C -2.342 0.972 1.542; H -2.372 -1.697 -0.473; H -3.659 -0.514 -0.237; H -3.162 -1.555 1.107; H -2.731 0.500 2.455; H -1.574 1.685 1.849; H -3.170 1.542 1.092; C 1.922 -1.640 -1.560; N 0.781 -1.607 -0.683; C 0.298 -2.927 -0.370; H 1.687 -2.147 -2.507; H 2.773 -2.170 -1.108; H 2.254 -0.629 -1.811; H -0.545 -2.882 0.324; H -0.036 -3.466 -1.269; H 1.077 -3.539 0.106"}}, {"species": "OEt", "name": "ethoxyl radical", "formula": "C2H5O", "smiles": "CC[O]", "spin": "doublet", "⟨S²⟩_in_ωB97M-V": 0.754}], "notes_on_the_results": {"doubts": ["ωB97M-V's reaction energy is 38 kJ/mol below CCSD(T)'s 474 (both electronic), so the main value is unsure."]}, "run_times": ["search over shapes, conformers and spins, with the learned potential OrbMol-v2, 3 runs (8 to 36 atoms): 22 to 570 s each on 4 vCPUs (AMD EPYC).", "PBE0-D3(BJ) relaxations and vibrations, in the DFT code, 2 runs (28 to 36 atoms): 239 to 761 s each on 16 vCPUs (AMD EPYC).", "single points in four functionals, with PBE0's charges and bond orders, in the DFT code, 2 runs (28 to 36 atoms): 211 to 277 s each on 16 vCPUs (AMD EPYC).", "PBE0-D3(BJ) relaxations and vibrations, in the DFT code (8 atoms): 45 s on 4 vCPUs (AMD EPYC).", "single points in four functionals, with PBE0's charges and bond orders, in the DFT code (8 atoms): 31 s on 4 vCPUs (AMD EPYC).", "CCSD(T) in a triple-zeta basis, and MP2 in a quadruple-zeta one, in the DFT code, 2 runs (28 to 36 atoms): 79 to 116 s each on one H200.", "CCSD(T) in a triple-zeta basis, and MP2 in a quadruple-zeta one, in the DFT code (8 atoms): 27 s on 8 vCPUs (AMD EPYC).", "PBE0-D3(BJ) single points of the two unrelaxed fragments, in the DFT code (28 atoms): 38 s on 8 vCPUs (AMD EPYC)."]}